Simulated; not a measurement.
{"formula": "CsCdF3", "space_group": "Pm-3m", "property": "surface energy and band edges", "of": {"face": "(2 1 0)", "terminations": ["F (out of CdF2), with Cs (out of CsF) at 1.00 Å and CdF2 at 2.00 Å beneath it as cut", "F (out of CsF), with CdF (out of CdF2) at 1.00 Å and CsF at 2.00 Å beneath it as cut"]}, "method": {"name": "r²SCAN on a slab, with HSE06 for the band edges that are marked so", "program": "dft", "known_error": "In our tests on ten faces, ionisation energies were on average 0.4 eV off in HSE06 and 0.8 in r²SCAN, and up to 1.1 and 1.7 too low (MgO), and seven faces' affinities 0.3 and 0.4 eV off on average, and up to 0.9 and 1.2; the surface energy is untested."}, "notes": ["The band edges are the crystal's own, and leave out the face's states in the gap, which either side may hold.", "The cut isn't flat, but goes round some atoms.", "The cut breaks 22.3 Cs–F (3.16 Å) and 6.7 Cd–F (2.24 Å) bonds per nm², for the two new faces together.", "The slab's two sides differ, so its energy and stress are their means, and any pair of numbers is in the order of the terminations.", "The slab is bare and stoichiometric. A learned potential (PET-OMat) chose its cut and starting positions, from which r²SCAN relaxed it, with its middle held. A reconstruction may have been missed.", "The remaining notes are on the crystal's structure and ground state.", "The gap of a halide in r²SCAN is typically 25 to 35% too narrow, by our tests."], "values": {"mean_surface_energy_J_per_m2": 0.55, "ionisation_energy_eV": [7.13, 7.82], "electron_affinity_eV": [2.98, 3.67], "ionisation_energy_hse06_eV": [8.09, 8.74], "electron_affinity_hse06_eV": [2.67, 3.32], "filled_surface_states_above_valence_top_eV": 0.46, "mean_tensile_surface_stress_averaged_over_directions_N_per_m": 0.4, "outer_atoms_move_out_from_slab_middle_A": [{"F": -0.3}, {"F": -0.25}]}, "structure": {"cell": {"a": 4.476}, "sites": [["Cs", "1a", 0, 0, 0], ["Cd", "1b", 0.5, 0.5, 0.5], ["F", "3c", 0, 0.5, 0.5]], "relaxed_in": "r²SCAN", "starting_structure": "a calculated one from the Materials Project", "slab": {"atoms": 45, "thickness_A": 18.0, "surface_cell": {"a": 4.48, "b": 10.01, "gamma": 90.0}}}, "ground_state": {"method": "r²SCAN", "program": "dft", "energy_above_hull_meV_per_atom": 0, "magnetic_order": "none"}, "notes_on_the_results": {"notes": ["Another cut of this face gives 0.58 J/m²."]}, "run_times": {"this_property": ["The learned potential PET-OMat, first guess at the structure, which DFT may not use (5 atoms): 10 s on 4 vCPUs (Intel Xeon).", "The learned potential PET-OMat, screening and relaxations of candidate slabs, 3 runs (at most 128 atoms): from 39 s (1 face) to 3.0 min (7 faces) on 16 vCPUs, summing to 5.2 min.", "r²SCAN single point, 12 runs: from 8 s (5 atoms, 150 k-points) to 54 s (30 atoms, 10 k-points, cell with vacuum) on 4 vCPUs, summing to 4.0 min.", "r²SCAN single point, 6 runs (cell with vacuum): from 17 s (35 atoms, 20 k-points) to 45 s (90 atoms, 6 k-points) on 16 vCPUs (AMD EPYC), summing to 2.7 min.", "r²SCAN relaxation in a fixed cell (15 atoms, 16 k-points, cell with vacuum, 4 steps): 11 s on 4 vCPUs (Intel Xeon 6975P-C).", "r²SCAN relaxation in a fixed cell, 7 runs (cell with vacuum): from 12 s (25 atoms, 16 k-points, 4 steps) to 72 s (90 atoms, 4 k-points, 5 steps) on 16 vCPUs (AMD EPYC), summing to 3.7 min.", "r²SCAN single point with band energies, 4 runs (cell with vacuum): from 10 s (25 atoms, 25 k-points, bands at 23 k-points) to 1.7 min (90 atoms, 6 k-points, bands at 14 k-points) on 16 vCPUs (AMD EPYC), summing to 3.4 min.", "r²SCAN single point with band energies, 2 runs (5 atoms, bands at 1 k-point): 4 s (54 k-points) and 5 s (5×5×5 k-mesh) on 4 vCPUs (AMD EPYC).", "HSE06 single point with band energies (5 atoms, 54 k-points, bands at 1 k-point): 7 s on 16 vCPUs (AMD EPYC).", "HSE06 single point, 4 runs (cell with vacuum): from 13 s (15 atoms, 9 k-points) to 1.9 min (60 atoms, 4 k-points) on 16 vCPUs (AMD EPYC), summing to 3.5 min.", "Together these used 5.3 vCPU-hours.", "These runs were for 4 cuts of its faces together."]}}